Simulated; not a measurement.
{"formula": "C12H12Br2MnN4O2", "space_group": "C2/c", "property": "magnetic ordering temperature, exchange couplings and magnons", "method": {"name": "r²SCAN+rVV10 fit to collinear orders' energies, with a classical Monte Carlo", "program": "The DFT code and UppASD 6.0.2", "known_error": "On insulators in our tests, it came within a quarter of the measured ordering temperature for 8 of 17, and was mostly too high."}, "notes": ["The couplings are from the energies of collinear orders, with the relaxed crystal held. 12 runs were made, in cells of up to 132 atoms. The k-meshes have 6 to 12 points.", "The Curie–Weiss temperature is much rougher than an ordering temperature, and can have the wrong sign where couplings compete.", "A coupling's neighbours are the number of such pairs that an atom of its first site has, on average.", "With the same couplings, quantum spins S would have mean-field and Curie–Weiss temperatures (S + 1)/S times as large as these classical ones.", "For Cr, Mn, Fe and Ni, r²SCAN's couplings are about 1.2 to 2.2 times too strong (judging by Alaei et al., arXiv:2504.15764). Classical spins order too low, which partly hides that in the temperature.", "The remaining notes are on the crystal's structure and ground state.", "Without a U, the gap in r²SCAN+rVV10 of a compound with moments on an open d shell can be several times too narrow.", "r²SCAN+rVV10 can choose the wrong magnetic order, or give one to a crystal that really has none."], "caution": "Some of these results are doubtful; see the notes after them.", "structure": {"cell": {"a": 7.674, "b": 12.717, "c": 15.042, "beta": 100.27}, "sites": [["Mn", "4e", 0, 0.1342, 0.25], ["C", "8f", 0.0594, 0.3001, 0.4041], ["C", "8f", 0.1062, 0.1315, 0.6001], ["C", "8f", 0.1158, 0.2583, 0.0942], ["C", "8f", 0.1339, 0.3748, 0.4669], ["C", "8f", 0.191, 0.2061, 0.6603], ["C", "8f", 0.1954, 0.0908, 0.5354], ["O", "8f", 0.1676, 0.3576, 0.8622], ["N", "8f", 0.1458, 0.2599, 0.3413], ["N", "8f", 0.1664, 0.1782, 0.1438], ["H", "8f", 0.0252, 0.1053, 0.8933], ["H", "8f", 0.0612, 0.4034, 0.5175], ["H", "8f", 0.1249, 0.2402, 0.7114], ["H", "8f", 0.1344, 0.0338, 0.4859], ["H", "8f", 0.1498, 0.4158, 0.8182], ["H", "8f", 0.198, 0.2942, 0.0508], ["Br", "8f", 0.2392, 0.4955, 0.693]], "relaxed_in": "r²SCAN+rVV10", "starting_structure": "a measured one from the Crystallography Open Database"}, "values": {"neel_temperature_K": 1.7, "mean_field_temperature_K": 4.1, "curie_weiss_temperature_K": -4.6, "model_keeps_the_order": true, "magnon_bandwidth_meV": 0.45, "fastest_magnon_speed_km_per_s": 0.43, "mean_spins_with_what_they_induce_μB": {"Mn": 5.0}, "chief_couplings": [{"pair": "Mn–Mn", "distance_Å": 7.43, "neighbours": 4, "spins": "opposed", "J_meV": -0.28}, {"pair": "Mn–Mn", "distance_Å": 7.67, "neighbours": 2, "spins": "parallel", "J_meV": -0.03}]}, "ground_state": {"method": "r²SCAN+rVV10", "program": "dft", "energy_above_hull_meV_per_atom": 320, "magnetic_order": "antiferromagnetic"}, "notes_on_the_results": {"notes": ["They are fitted to E = −Σ J e·e over pairs of unit vectors, so a positive J favours parallel spins. There are 4 couplings, out to 8.3 Å, which take in those of longer bonds. Of the couplings, 2 are too small to tell from none, and taken as none. The fit misses the energies by 0.02 meV per spin, where those energies span 1.2 meV per spin.", "All of one atom's couplings add up to: Mn +1.07 meV. In such a sum each counts as positive where it favours this order. In the model, parallel spins lie 1.1 meV per spin above this order, with the structure held.", "In the model this order is stable against every small turn, so no spiral, canting or other order lies lower.", "In one direction its order has next to no stiffness, since its layers or chains are hardly coupled or since couplings cancel, and a lone layer or chain of such spins never quite orders. So the Monte Carlo's figure is only an estimate: the temperature at which the order spreads across the finite sample that was simulated, or across one of its layers. Whether and where the real crystal orders would depend on its anisotropy and on quantum fluctuations, which are left out.", "The magnons are from linear spin-wave theory without anisotropy. The long waves' speed in the slowest direction couldn't be settled.", "The remaining notes are on the crystal's structure and ground state.", "Its volume ends 5% smaller than in the measured structure from which it began. The calculation leaves out thermal and zero-point expansion.", "The spins lie 7.4 Å or more apart and hardly couple, so they would be paramagnetic at all but the lowest temperatures."]}, "run_times": {"this_property": ["r²SCAN+rVV10 single point, 12 runs (spin-polarised): from 20 s to 72 s (both of those: 132 atoms, 12 k-points) on 16 vCPUs, summing to 8.1 min.", "UppASD, classical Heisenberg Monte Carlo temperature scan with the model's ground state and spin waves (4 spins and 12 couplings per cell, supercells of some thousands of spins): 43 s on 16 vCPUs (AMD EPYC).", "Together these used 2.3 vCPU-hours."]}}